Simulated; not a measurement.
{"material": "Ti on AlGaAs₂(001)", "family": "semiconductors under one contact", "design": {"semiconductor": "AlGaAs2", "face": "(001)", "contact": "Ti"}, "name": "Ti on AlGaAs₂(001)", "semiconductor": "AlGaAs2", "semiconductor_face": "(001)", "contact": "Ti", "contact_structure": "hcp", "contact_space_group": "P6_3/mmc", "spin": "none, so any magnetic order is left out", "terminating_element": null, "segregated_element": null, "method": "Periodic cells of alternating semiconductor and contact, each with two interfaces and its own orientation of the contact, which takes the strain. The learned potential PET-MAD chose each cell's endings and arrangement. Our DFT code then relaxed all but the semiconductor's middle in r²SCAN (PAW, 480 eV). A barrier joins r²SCAN's Fermi level to the bulk's HSE06 band edges through the electrostatic potential in that middle, with spin–orbit coupling in the valence edge. It and the interface energy are means of the cell's two interfaces. The interface energy is against the bulk semiconductor and the strained contact, whose strain energy is the learned potential's, at the chemical potentials given, which are in the middle of any range that is left free, and against the pure element for any added atoms. That with no reservoir has each cell at the potentials that favour it least, of those that the two crystals allow with the difference between the two mixed elements held as given. A relaxation has settled once its forces are under 0.12 eV/Å and the next step promises under 0.03 eV, or once they are under 0.35 eV/Å and two steps have gained under 0.03 eV.", "check_against_measurements": {"summary": "The calculated electron barriers were compared with 84 published values, for cleanly laid metals and a few silicides on 16 semiconductors, and their difference between two semiconductors under one contact was 0.42 eV off (root mean square), or 0.38 eV without two partly finished cases. Diamond, SiC, GaN and ZnO were then set aside, as their barriers had been 0.6 to 1.2 eV off in separate checks of changing the contact, and on the other eleven it was 0.30 eV off, against 0.58 eV for predicting none, with barriers that were 0.16 eV too low on average, and nearly 0.4 eV on ZnS, ZnTe and CdTe. The difference between two contacts on one III–V crystal was worse than predicting none, and so was that between two nitrides or other such compounds on Si or Ge. On Ge, counting a later comparison, six of the seven contacts that were calculated under 0.35 eV measure 0.49 to 0.60. The ordered alloys, InAs, GaSb, AlSb, AlP, BP, BAs, BeTe, CdSe, the polar faces of CdS, compound contacts on any of these but Si and Ge, hole barriers, interface energies and the effect of changing the face are unchecked.", "properties": {"electron barrier": {"bar": "missed, with an error in a change of 0.42 eV, against a bar of 0.40 and 1.50 for predicting no change, once two partly finished cases are counted", "least_change_taken_as_resolved": "0.45 eV"}}, "failed": {"a barrier's change between two contacts on one III–V crystal": "an error in a change of 0.22 eV, against a bar of 0.40 and 0.17 for predicting no change", "a barrier's change between two nitrides or other such compounds on Si or Ge": "an error in a change of 0.36 eV, against a bar of 0.40 and 0.26 for predicting no change"}}, "notes": ["arsenic's chemical potential is against its layers as r²SCAN relaxed them, which lie much further apart than in grey arsenic", "every interface is clean and at 0 K; the search lets the outer 3 to 4 Å of each crystal mix, which for a reactive metal can take up most or all of the contact, as that may be only 11 Å thick", "the search is short and can miss the lowest arrangement, and the barriers have no image lowering or band bending", "the k-mesh is shifted to leave out the zone's centre, so states at a band's very edge aren't sampled; a negative barrier means that the Fermi level lies in the band, and its size is rough", "VASP supplied the band edges' small steps from the k-mesh to the true extrema, and the spin–orbit shift", "the two mixed elements' chemical potentials differ as the energies of formation of AlAs and GaAs do, or as nearly as the contact allows", "AlGaAs₂ is an ordered crystal, which stands for the alloy with equal parts", "a parent compound's calculated gap is 0.2 to 0.4 eV too narrow, so this crystal's is probably narrower than the real alloy's"], "caution": "Some of these results are doubtful; see the notes after them.", "electron_barrier_eV": 0.73, "hole_barrier_eV": 1.01, "hse06_band_gap_eV": 1.74, "interface_energy_J_per_m2": -0.62, "interface_energy_with_no_reservoir_J_per_m2": -0.36, "values_are": "means over the cells", "cells_without_a_result": 0, "barrier_standard_error_eV": 0.11, "barrier_standard_error_is": "from the difference between a cell's two interfaces", "chemical_potentials_against_the_elements_eV": {"Al": -0.79, "Ga": -0.45, "As": -0.45, "Ti": 0.0}, "cells": [{"contact_face": "(10-11)", "contact_strains_percent": [4.8, -0.9], "area_angstrom2": 48.4, "formula": "Al12As27Ga12Ti42", "electron_barrier_eV": 0.67, "hole_barrier_eV": 1.07, "interface_energy_J_per_m2": -0.69, "rough_electron_barriers_at_the_semiconductors_upper_and_lower_faces_from_the_field_in_its_middle_eV": [1.07, 0.27], "k_mesh": [6, 4, 1], "largest_force_eV_per_angstrom": 0.086, "relaxation_settled": true, "thickest_mixed_layer_angstrom": 2.5, "contact_atoms": 42, "contact_atoms_over_3.6_angstrom_from_the_semiconductors": 19, "structure_from_the_learned_potential": {"lattice_angstrom": [[4.015, 4.015, 0.0], [-8.029, 4.015, 0.0], [-1.847, 0.518, 38.18]], "species": ["Ti", "Ti", "Ti", "Ti", "Ti", "Ti", "As", "Ti", "Ti", "As", "As", "Ti", "Ti", "Ti", "Al", "Al", "Al", "As", "As", "As", "Ga", "Ga", "Ga", "As", "As", "As", "Al", "Al", "Al", "As", "As", "As", "Ga", "Ga", "Ga", "As", "As", "As", "Al", "Al", "Al", "As", "As", "As", "Ga", "Ga", "Ga", "As", "As", "As", "Al", "Al", "Al", "As", "As", "As", "Ga", "Ga", "Ti", "Ti", "As", "Ti", "Ga", "Ti", "Ti", "As", "As", "Ti", "Ti", "Ti", "Ti", "Ti", "Ti", "Ti", "Ti", "Ti", "Ti", "Ti", "Ti", "Ti", "Ti", "Ti", "Ti", "Ti", "Ti", "Ti", "Ti", "Ti", "Ti", "Ti", "Ti", "Ti", "Ti"], "cartesian_positions_angstrom": [[1.405, 2.09, -14.703], [-3.945, 4.771, -14.603], [-1.006, 3.482, -14.532], [-4.244, 7.703, -14.313], [1.345, 5.135, -14.296], [-1.52, 6.355, -14.017], [-0.519, 1.638, -12.635], [-5.962, 4.512, -12.295], [-2.844, 3.477, -12.426], [-3.672, 6.154, -12.303], [-0.304, 4.984, -12.238], [1.758, 3.406, -12.169], [-0.074, 0.104, -10.478], [-1.772, 6.25, -10.565], [-3.814, 4.152, -10.182], [-2.293, 1.764, -10.25], [2.072, 1.957, -9.884], [-0.118, 6.016, -8.558], [-3.762, 6.123, -8.597], [-0.084, 2.004, -8.618], [-3.979, 3.986, -7.079], [0.002, 0.103, -7.055], [-0.031, 4.031, -7.115], [-6.002, 4.035, -5.689], [1.987, 3.998, -5.702], [-1.996, 4.012, -5.665], [-2.007, 6.022, -4.256], [2.007, 2.007, -4.256], [-2.007, 2.007, -4.256], [0.0, 6.022, -2.844], [-4.015, 6.022, -2.844], [0.0, 2.007, -2.844], [-4.015, 4.015, -1.422], [0.0, 0.0, -1.422], [0.0, 4.015, -1.422], [-6.022, 4.015, 0.0], [2.007, 4.015, 0.0], [-2.007, 4.015, 0.0], [-2.007, 6.022, 1.411], [2.007, 2.007, 1.411], [-2.007, 2.007, 1.411], [0.0, 6.022, 2.822], [-4.015, 6.022, 2.822], [0.0, 2.007, 2.822], [-4.015, 4.015, 4.245], [0.0, 0.0, 4.245], [0.0, 4.015, 4.245], [-6.049, 4.023, 5.66], [2.016, 4.007, 5.696], [-1.987, 3.998, 5.669], [-1.992, 6.028, 7.036], [1.88, 1.986, 7.103], [-1.934, 2.005, 7.122], [-4.073, 5.99, 8.358], [0.05, 5.936, 8.438], [-0.028, 2.223, 8.757], [-3.727, 3.872, 9.934], [2.498, 4.381, 9.977], [-0.259, 4.3, 10.443], [-4.067, 6.44, 10.756], [-1.657, 6.554, 11.144], [0.667, 1.514, 11.291], [-2.081, 2.372, 11.439], [-2.75, 4.592, 12.492], [2.35, 4.165, 12.716], [-0.126, 3.441, 12.915], [-5.178, 5.65, 12.938], [-0.167, 6.007, 13.118], [-2.872, 7.287, 13.259], [0.748, 1.578, 14.621], [-1.931, 2.799, 14.678], [-4.432, 4.169, 14.895], [-4.791, 7.093, 15.27], [0.69, 4.378, 15.299], [-1.984, 5.718, 15.299], [-3.824, 2.488, 17.018], [-6.5, 3.864, 16.924], [-1.112, 1.181, 16.998], [-1.364, 3.976, 17.381], [-3.993, 5.35, 17.468], [1.378, 2.64, 17.354], [-1.75, 6.126, 19.195], [-4.453, 7.439, 19.196], [0.91, 4.756, 19.112], [-3.293, 3.617, 19.596], [-5.984, 4.92, 19.596], [-0.614, 2.246, 19.576], [-3.725, 5.705, 21.457], [1.591, 2.979, 21.359], [-1.034, 4.38, 21.364], [-5.288, 3.207, 21.82], [0.034, 0.483, 21.807], [-2.612, 1.872, 21.657]]}, "structure_relaxed_in_r2scan": {"lattice_angstrom": [[4.015, 4.015, 0.0], [-8.029, 4.015, 0.0], [-1.912, 0.469, 38.15]], "species": ["Ti", "Ti", "Ti", "Ti", "Ti", "Ti", "As", "Ti", "Ti", "As", "As", "Ti", "Ti", "Ti", "Al", "Al", "Al", "As", "As", "As", "Ga", "Ga", "Ga", "As", "As", "As", "Al", "Al", "Al", "As", "As", "As", "Ga", "Ga", "Ga", "As", "As", "As", "Al", "Al", "Al", "As", "As", "As", "Ga", "Ga", "Ga", "As", "As", "As", "Al", "Al", "Al", "As", "As", "As", "Ga", "Ga", "Ti", "Ti", "As", "Ti", "Ga", "Ti", "Ti", "As", "As", "Ti", "Ti", "Ti", "Ti", "Ti", "Ti", "Ti", "Ti", "Ti", "Ti", "Ti", "Ti", "Ti", "Ti", "Ti", "Ti", "Ti", "Ti", "Ti", "Ti", "Ti", "Ti", "Ti", "Ti", "Ti", "Ti"], "cartesian_positions_angstrom": [[1.483, 2.121, -14.617], [-3.824, 4.769, -14.622], [-0.95, 3.518, -14.526], [-4.229, 7.769, -14.312], [1.336, 5.218, -14.279], [-1.51, 6.406, -13.981], [-0.486, 1.669, -12.582], [-5.954, 4.552, -12.276], [-2.84, 3.536, -12.413], [-3.682, 6.148, -12.354], [-0.274, 5.048, -12.194], [1.704, 3.399, -12.144], [-0.077, 0.013, -10.479], [-1.848, 6.308, -10.582], [-3.787, 4.102, -10.14], [-2.268, 1.745, -10.256], [2.034, 1.91, -9.839], [-0.103, 6.001, -8.573], [-3.767, 6.083, -8.582], [-0.124, 2.003, -8.603], [-3.992, 3.973, -7.078], [-0.02, 0.093, -7.07], [-0.04, 4.015, -7.113], [-6.021, 4.028, -5.689], [1.977, 3.998, -5.692], [-2.005, 4.01, -5.659], [-2.007, 6.022, -4.256], [2.007, 2.007, -4.256], [-2.007, 2.007, -4.256], [0.0, 6.022, -2.844], [-4.015, 6.022, -2.844], [0.0, 2.007, -2.844], [-4.015, 4.015, -1.422], [0.0, 0.0, -1.422], [0.0, 4.015, -1.422], [-6.022, 4.015, 0.0], [2.007, 4.015, 0.0], [-2.007, 4.015, 0.0], [-2.007, 6.022, 1.411], [2.007, 2.007, 1.411], [-2.007, 2.007, 1.411], [0.0, 6.022, 2.822], [-4.015, 6.022, 2.822], [0.0, 2.007, 2.822], [-4.015, 4.015, 4.245], [0.0, 0.0, 4.245], [0.0, 4.015, 4.245], [-6.048, 4.035, 5.642], [2.005, 4.009, 5.683], [-1.998, 4.016, 5.663], [-2.025, 6.057, 7.048], [1.851, 1.983, 7.111], [-1.975, 2.015, 7.107], [-4.109, 6.089, 8.359], [0.016, 5.965, 8.416], [-0.07, 2.211, 8.742], [-3.722, 3.853, 9.968], [2.52, 4.373, 9.916], [-0.16, 4.277, 10.416], [-4.056, 6.412, 10.767], [-1.627, 6.514, 11.09], [0.639, 1.464, 11.328], [-2.033, 2.351, 11.484], [-2.694, 4.606, 12.499], [2.406, 4.106, 12.7], [-0.072, 3.439, 12.923], [-5.189, 5.545, 12.898], [-0.152, 5.997, 13.117], [-2.909, 7.244, 13.233], [0.769, 1.562, 14.591], [-1.896, 2.82, 14.681], [-4.399, 4.176, 14.891], [-4.775, 7.066, 15.276], [0.725, 4.374, 15.308], [-1.965, 5.711, 15.295], [-3.819, 2.475, 17.008], [-6.481, 3.867, 16.917], [-1.097, 1.17, 16.999], [-1.306, 3.986, 17.368], [-3.938, 5.366, 17.447], [1.407, 2.648, 17.366], [-1.719, 6.104, 19.17], [-4.437, 7.438, 19.213], [0.931, 4.765, 19.126], [-3.236, 3.633, 19.585], [-5.937, 4.911, 19.591], [-0.578, 2.259, 19.564], [-3.683, 5.713, 21.446], [1.618, 2.972, 21.352], [-0.994, 4.366, 21.377], [-5.196, 3.212, 21.729], [0.037, 0.496, 21.804], [-2.546, 1.868, 21.651]]}}, {"contact_face": "(0001)", "contact_strains_percent": [5.8, -5.7], "area_angstrom2": 96.7, "formula": "Al24As56Ga24Ti78", "electron_barrier_eV": 0.88, "hole_barrier_eV": 0.85, "interface_energy_J_per_m2": -0.65, "rough_electron_barriers_at_the_semiconductors_upper_and_lower_faces_from_the_field_in_its_middle_eV": [0.74, 1.03], "k_mesh": [4, 2, 1], "largest_force_eV_per_angstrom": 0.047, "relaxation_settled": true, "thickest_mixed_layer_angstrom": 3.1, "contact_atoms": 78, "contact_atoms_over_3.6_angstrom_from_the_semiconductors": 32, "structure_from_the_learned_potential": {"lattice_angstrom": [[-8.029, 0.0, 0.0], [-4.015, -12.044, 0.0], [-4.823, -3.381, 37.284]], "species": ["Ti", "Ti", "Ti", "Ti", "Ti", "Ti", "Ti", "Ti", "Ti", "Ti", "Ti", "Ti", "Ti", "As", "As", "Ti", "As", "Ti", "Ti", "Ti", "Ti", "Ti", "Ti", "Ti", "Ti", "Ti", "Ti", "As", "As", "As", "As", "Al", "Ti", "Al", "Al", "Al", "Al", "Al", "As", "As", "As", "As", "As", "As", "Ga", "Ga", "Ga", "Ga", "Ga", "Ga", "As", "As", "As", "As", "As", "As", "Al", "Al", "Al", "Al", "Al", "Al", "As", "As", "As", "As", "As", "As", "Ga", "Ga", "Ga", "Ga", "Ga", "Ga", "As", "As", "As", "As", "As", "As", "Al", "Al", "Al", "Al", "Al", "Al", "As", "As", "As", "As", "As", "As", "Ga", "Ga", "Ga", "Ga", "Ga", "Ga", "As", "As", "As", "As", "As", "As", "Al", "Al", "Al", "Al", "Al", "Al", "As", "As", "As", "As", "As", "As", "Ga", "Ti", "Ga", "Ga", "Ti", "As", "Ga", "Ga", "Ga", "Ti", "Ti", "As", "As", "Ti", "Ti", "Ti", "Ti", "Ti", "Ti", "Ti", "Ti", "Ti", "As", "Ti", "As", "As", "As", "Ti", "Ti", "Ti", "Ti", "Ti", "Ti", "Ti", "Ti", "Ti", "Ti", "Ti", "Ti", "Ti", "Ti", "Ti", "Ti", "Ti", "Ti", "Ti", "Ti", "Ti", "Ti", "Ti", "Ti", "Ti", "Ti", "Ti", "Ti", "Ti", "Ti", "Ti", "Ti", "Ti", "Ti", "Ti", "Ti", "Ti", "Ti", "Ti"], "cartesian_positions_angstrom": [[-8.798, -6.832, -15.436], [-2.62, -2.244, -15.26], [-2.753, -5.02, -15.342], [-6.378, -11.427, -15.271], [-5.521, -2.928, -15.19], [-7.871, -1.274, -15.12], [-8.62, -9.634, -15.168], [-3.561, -7.538, -14.876], [-6.028, -6.083, -15.048], [-5.912, -8.796, -14.973], [-3.678, -10.473, -14.892], [-8.091, -4.011, -14.991], [-5.103, -0.205, -14.622], [-7.771, -7.796, -13.233], [-4.041, -2.113, -13.1], [-4.49, -4.723, -13.241], [-11.135, -11.984, -12.932], [-1.663, -0.784, -12.939], [-2.116, -6.398, -12.928], [-1.8, -3.562, -12.846], [-9.903, -9.565, -12.805], [-6.982, -10.158, -12.706], [-6.636, -2.429, -12.684], [-7.328, -5.35, -12.557], [-5.189, -7.64, -12.324], [-8.801, -12.082, -11.708], [-4.287, -10.334, -11.451], [-2.921, -8.063, -11.039], [-5.74, -4.126, -10.97], [-9.132, -4.95, -10.881], [-6.402, -11.697, -10.774], [-3.534, -5.464, -10.785], [-8.436, -7.514, -10.64], [-1.798, -2.113, -10.27], [-9.883, -10.142, -9.972], [-6.165, -9.16, -9.981], [-5.948, -1.833, -9.913], [-6.174, -6.256, -9.722], [-3.838, -2.005, -8.67], [-4.058, -10.058, -8.651], [-8.004, -2.031, -8.592], [-8.0, -9.854, -8.426], [-4.095, -5.964, -8.454], [-8.228, -6.205, -8.365], [-3.926, -8.051, -7.185], [-3.957, -0.038, -7.171], [-8.082, -4.028, -7.146], [-0.035, -0.024, -7.153], [-4.067, -3.929, -7.101], [-8.001, -8.027, -6.835], [-10.073, -8.038, -5.604], [-2.037, -4.006, -5.682], [-5.898, -8.042, -5.64], [-6.074, -4.009, -5.685], [-10.021, -12.037, -5.745], [-6.016, -12.036, -5.681], [-10.037, -10.037, -4.256], [-2.007, -6.022, -4.256], [-6.022, -10.037, -4.256], [-6.022, -6.022, -4.256], [-6.022, -2.007, -4.256], [-2.007, -2.007, -4.256], [-8.029, -10.037, -2.844], [-8.029, -6.022, -2.844], [-4.015, -10.037, -2.844], [-4.015, -6.022, -2.844], [-4.015, -2.007, -2.844], [-8.029, -2.007, -2.844], [-8.029, -8.029, -1.422], [-8.029, -4.015, -1.422], [-4.015, -8.029, -1.422], [-4.015, -4.015, -1.422], [-8.029, -12.044, -1.422], [0.0, 0.0, -1.422], [-10.037, -8.029, 0.0], [-2.007, -4.015, 0.0], [-6.022, -8.029, 0.0], [-6.022, -4.015, 0.0], [-10.037, -12.044, 0.0], [-6.022, -12.044, 0.0], [-10.037, -10.037, 1.411], [-2.007, -6.022, 1.411], [-6.022, -10.037, 1.411], [-6.022, -6.022, 1.411], [-6.022, -2.007, 1.411], [-2.007, -2.007, 1.411], [-8.029, -10.037, 2.822], [-8.029, -6.022, 2.822], [-4.015, -10.037, 2.822], [-4.015, -6.022, 2.822], [-4.015, -2.007, 2.822], [-8.029, -2.007, 2.822], [-8.029, -8.029, 4.245], [-8.029, -4.015, 4.245], [-4.015, -8.029, 4.245], [-4.015, -4.015, 4.245], [-8.029, -12.044, 4.245], [0.0, 0.0, 4.245], [-10.038, -8.049, 5.727], [-1.995, -3.975, 5.683], [-6.002, -8.122, 5.667], [-6.01, -4.001, 5.662], [-10.073, -12.091, 5.726], [-6.036, -12.012, 5.639], [-5.848, -6.077, 6.914], [-9.806, -5.984, 7.049], [-2.095, -1.925, 7.052], [-5.998, -10.089, 7.15], [-10.162, -10.077, 7.155], [-6.144, -2.071, 7.196], [-3.823, -6.308, 8.326], [-7.717, -5.747, 8.398], [-4.066, -1.726, 8.449], [-8.098, -10.109, 8.517], [-8.235, -1.733, 8.556], [-4.098, -10.374, 8.781], [-3.834, -8.155, 9.997], [-8.888, -11.899, 10.115], [-6.739, -7.373, 10.129], [-9.38, -6.464, 10.32], [-6.107, -9.793, 10.568], [-4.34, -5.168, 10.455], [-3.434, -2.788, 10.572], [-9.044, -9.07, 10.638], [-8.866, -2.891, 10.66], [-6.967, -4.71, 10.609], [-8.004, -0.222, 10.712], [-6.141, -2.199, 10.903], [-2.64, -0.115, 11.19], [-2.09, -4.689, 12.112], [-11.119, -9.348, 12.396], [-5.031, -6.68, 12.348], [-8.087, -7.512, 12.547], [-4.591, -1.103, 12.734], [-8.168, -10.455, 12.765], [-4.937, -3.764, 12.733], [-2.104, -2.027, 12.924], [-7.535, -2.408, 13.046], [-5.913, -8.923, 13.114], [-5.32, -11.364, 13.135], [-10.753, -11.804, 13.142], [-7.234, -5.116, 13.092], [-2.568, -6.965, 13.304], [-6.527, -6.91, 14.938], [-9.087, -5.123, 14.958], [-4.086, -8.618, 15.002], [-3.462, -3.145, 15.103], [-3.124, -0.381, 15.181], [-5.905, -1.392, 15.233], [-9.617, -10.656, 15.229], [-3.887, -5.778, 15.145], [-6.909, -9.745, 15.383], [-9.264, -8.028, 15.205], [-6.252, -4.043, 15.256], [-0.839, -2.276, 15.539], [-4.273, -11.596, 15.408], [-8.064, -6.606, 17.314], [-5.385, -5.615, 17.407], [-2.505, -4.546, 17.407], [-7.776, -3.911, 17.467], [-8.66, -9.242, 17.553], [-5.578, -8.298, 17.326], [-2.83, -7.36, 17.432], [-4.624, 0.037, 17.59], [-5.824, -11.322, 17.607], [-11.302, -10.128, 17.449], [-4.988, -2.87, 17.532], [-2.461, -1.803, 17.694], [-7.367, -0.945, 17.57], [-6.565, -6.954, 19.736], [-3.843, -5.941, 19.746], [-9.094, -5.046, 19.877], [-6.215, -4.186, 19.773], [-6.9, -9.642, 19.433], [-4.176, -8.752, 19.784], [-9.515, -7.856, 20.043], [-3.185, -0.268, 20.114], [-4.277, -11.67, 19.958], [-9.667, -10.593, 19.868], [-3.364, -3.167, 20.116], [-8.617, -2.329, 19.675], [-5.776, -1.378, 19.904]]}, "structure_relaxed_in_r2scan": {"lattice_angstrom": [[-8.029, 0.0, 0.0], [-4.015, -12.044, 0.0], [-4.754, -3.218, 37.218]], "species": ["Ti", "Ti", "Ti", "Ti", "Ti", "Ti", "Ti", "Ti", "Ti", "Ti", "Ti", "Ti", "Ti", "As", "As", "Ti", "As", "Ti", "Ti", "Ti", "Ti", "Ti", "Ti", "Ti", "Ti", "Ti", "Ti", "As", "As", "As", "As", "Al", "Ti", "Al", "Al", "Al", "Al", "Al", "As", "As", "As", "As", "As", "As", "Ga", "Ga", "Ga", "Ga", "Ga", "Ga", "As", "As", "As", "As", "As", "As", "Al", "Al", "Al", "Al", "Al", "Al", "As", "As", "As", "As", "As", "As", "Ga", "Ga", "Ga", "Ga", "Ga", "Ga", "As", "As", "As", "As", "As", "As", "Al", "Al", "Al", "Al", "Al", "Al", "As", "As", "As", "As", "As", "As", "Ga", "Ga", "Ga", "Ga", "Ga", "Ga", "As", "As", "As", "As", "As", "As", "Al", "Al", "Al", "Al", "Al", "Al", "As", "As", "As", "As", "As", "As", "Ga", "Ti", "Ga", "Ga", "Ti", "As", "Ga", "Ga", "Ga", "Ti", "Ti", "As", "As", "Ti", "Ti", "Ti", "Ti", "Ti", "Ti", "Ti", "Ti", "Ti", "As", "Ti", "As", "As", "As", "Ti", "Ti", "Ti", "Ti", "Ti", "Ti", "Ti", "Ti", "Ti", "Ti", "Ti", "Ti", "Ti", "Ti", "Ti", "Ti", "Ti", "Ti", "Ti", "Ti", "Ti", "Ti", "Ti", "Ti", "Ti", "Ti", "Ti", "Ti", "Ti", "Ti", "Ti", "Ti", "Ti", "Ti", "Ti", "Ti", "Ti", "Ti", "Ti"], "cartesian_positions_angstrom": [[-8.84, -6.975, -15.388], [-2.671, -2.546, -15.381], [-2.844, -5.229, -15.412], [-6.512, -11.69, -15.222], [-5.641, -3.046, -15.184], [-8.056, -1.436, -15.053], [-8.581, -9.778, -15.096], [-3.583, -7.701, -14.794], [-6.001, -6.202, -15.011], [-5.978, -8.933, -14.918], [-3.911, -10.677, -14.914], [-8.206, -4.188, -15.086], [-5.376, -0.297, -14.75], [-7.781, -7.788, -13.179], [-4.023, -2.096, -13.225], [-4.462, -4.753, -13.238], [-11.231, -12.018, -12.9], [-1.659, -0.778, -12.831], [-2.136, -6.378, -12.923], [-1.785, -3.55, -12.857], [-9.998, -9.51, -12.88], [-7.017, -10.113, -12.67], [-6.635, -2.434, -12.657], [-7.321, -5.33, -12.578], [-5.264, -7.571, -12.276], [-8.831, -12.047, -11.967], [-4.349, -10.317, -11.475], [-2.933, -8.094, -11.034], [-5.67, -4.056, -10.966], [-9.124, -4.945, -10.909], [-6.509, -11.694, -10.755], [-3.531, -5.487, -10.74], [-8.499, -7.432, -10.639], [-1.793, -2.081, -10.25], [-9.812, -10.378, -10.06], [-6.256, -9.2, -9.939], [-5.868, -1.605, -9.946], [-6.227, -6.163, -9.75], [-3.82, -2.023, -8.623], [-4.053, -10.063, -8.692], [-7.944, -2.003, -8.623], [-8.061, -9.856, -8.377], [-4.143, -5.978, -8.439], [-8.266, -6.171, -8.339], [-3.935, -8.073, -7.203], [-3.94, -0.027, -7.153], [-8.048, -4.001, -7.161], [-0.037, -0.018, -7.173], [-4.052, -3.936, -7.083], [-8.014, -8.005, -6.822], [-10.096, -8.035, -5.603], [-2.014, -4.007, -5.685], [-5.9, -8.044, -5.639], [-6.064, -4.004, -5.678], [-10.026, -12.035, -5.744], [-6.001, -12.037, -5.673], [-10.037, -10.037, -4.256], [-2.007, -6.022, -4.256], [-6.022, -10.037, -4.256], [-6.022, -6.022, -4.256], [-6.022, -2.007, -4.256], [-2.007, -2.007, -4.256], [-8.029, -10.037, -2.844], [-8.029, -6.022, -2.844], [-4.015, -10.037, -2.844], [-4.015, -6.022, -2.844], [-4.015, -2.007, -2.844], [-8.029, -2.007, -2.844], [-8.029, -8.029, -1.422], [-8.029, -4.015, -1.422], [-4.015, -8.029, -1.422], [-4.015, -4.015, -1.422], [-8.029, -12.044, -1.422], [0.0, 0.0, -1.422], [-10.037, -8.029, 0.0], [-2.007, -4.015, 0.0], [-6.022, -8.029, 0.0], [-6.022, -4.015, 0.0], [-10.037, -12.044, 0.0], [-6.022, -12.044, 0.0], [-10.037, -10.037, 1.411], [-2.007, -6.022, 1.411], [-6.022, -10.037, 1.411], [-6.022, -6.022, 1.411], [-6.022, -2.007, 1.411], [-2.007, -2.007, 1.411], [-8.029, -10.037, 2.822], [-8.029, -6.022, 2.822], [-4.015, -10.037, 2.822], [-4.015, -6.022, 2.822], [-4.015, -2.007, 2.822], [-8.029, -2.007, 2.822], [-8.029, -8.029, 4.245], [-8.029, -4.015, 4.245], [-4.015, -8.029, 4.245], [-4.015, -4.015, 4.245], [-8.029, -12.044, 4.245], [0.0, 0.0, 4.245], [-10.04, -8.044, 5.709], [-1.999, -3.963, 5.678], [-6.005, -8.117, 5.666], [-6.007, -3.995, 5.648], [-10.074, -12.084, 5.713], [-6.037, -12.0, 5.639], [-5.834, -6.063, 6.918], [-9.825, -5.98, 7.043], [-2.094, -1.912, 7.073], [-6.013, -10.079, 7.176], [-10.181, -10.067, 7.148], [-6.121, -2.069, 7.195], [-3.833, -6.285, 8.338], [-7.728, -5.729, 8.384], [-4.071, -1.71, 8.471], [-8.134, -10.11, 8.509], [-8.195, -1.78, 8.535], [-4.099, -10.356, 8.776], [-3.885, -8.151, 10.006], [-8.993, -11.858, 10.149], [-6.75, -7.389, 10.075], [-9.318, -6.434, 10.36], [-6.102, -9.786, 10.588], [-4.219, -5.16, 10.548], [-3.403, -2.758, 10.59], [-9.027, -9.061, 10.631], [-8.84, -2.946, 10.637], [-6.921, -4.728, 10.608], [-8.076, -0.286, 10.702], [-6.142, -2.202, 10.949], [-2.719, -0.078, 11.202], [-2.03, -4.708, 12.168], [-11.128, -9.396, 12.367], [-5.028, -6.716, 12.324], [-8.072, -7.444, 12.518], [-4.574, -1.09, 12.745], [-8.203, -10.426, 12.802], [-4.85, -3.732, 12.765], [-2.109, -2.058, 12.884], [-7.539, -2.371, 13.048], [-5.928, -8.946, 13.095], [-5.351, -11.423, 13.134], [-10.756, -11.817, 13.126], [-7.194, -5.09, 13.099], [-2.574, -7.022, 13.276], [-6.467, -6.924, 14.902], [-9.043, -5.075, 14.981], [-4.088, -8.65, 14.963], [-3.399, -3.163, 15.123], [-3.142, -0.43, 15.199], [-5.92, -1.411, 15.252], [-9.602, -10.698, 15.259], [-3.844, -5.816, 15.175], [-6.934, -9.76, 15.391], [-9.236, -8.068, 15.158], [-6.148, -4.044, 15.235], [-0.886, -2.208, 15.51], [-4.238, -11.603, 15.338], [-8.043, -6.588, 17.211], [-5.431, -5.564, 17.372], [-2.509, -4.512, 17.408], [-7.71, -3.843, 17.419], [-8.616, -9.2, 17.572], [-5.518, -8.281, 17.299], [-2.767, -7.39, 17.452], [-4.578, 0.06, 17.611], [-5.769, -11.38, 17.474], [-11.33, -10.095, 17.405], [-4.971, -2.856, 17.542], [-2.467, -1.795, 17.724], [-7.32, -0.906, 17.538], [-6.55, -7.078, 19.63], [-3.93, -5.975, 19.738], [-9.041, -5.121, 19.711], [-6.23, -4.197, 19.79], [-6.772, -9.834, 19.381], [-4.139, -8.786, 19.752], [-9.551, -7.797, 20.044], [-3.204, -0.387, 20.223], [-4.315, -11.68, 19.9], [-9.706, -10.574, 19.862], [-3.457, -3.218, 20.019], [-8.58, -2.375, 19.639], [-5.828, -1.387, 19.846]]}}, {"contact_face": "(10-11)", "contact_strains_percent": [6.6, -2.6], "area_angstrom2": 80.6, "formula": "Al20As46Ga21Ti58", "electron_barrier_eV": 0.76, "hole_barrier_eV": 0.98, "interface_energy_J_per_m2": -0.62, "k_mesh": [6, 2, 1], "largest_force_eV_per_angstrom": 0.09, "relaxation_settled": true, "thickest_mixed_layer_angstrom": 2.9, "contact_atoms": 58, "contact_atoms_over_3.6_angstrom_from_the_semiconductors": 25, "structure_from_the_learned_potential": {"lattice_angstrom": [[4.015, 4.015, 0.0], [-12.044, 8.029, 0.0], [2.734, -5.458, 36.468]], "species": ["Ti", "Ti", "Ti", "Ti", "Ti", "Ti", "Ti", "Ti", "Ti", "Ti", "As", "Ti", "Ti", "Ti", "Ti", "Ti", "Ti", "Ti", "Ti", "Ti", "As", "As", "As", "As", "Ti", "Al", "As", "Al", "Al", "Al", "Al", "As", "As", "As", "As", "As", "Ga", "Ga", "Ga", "Ga", "Ga", "As", "As", "As", "As", "As", "Al", "Al", "Al", "Al", "Al", "As", "As", "As", "As", "As", "Ga", "Ga", "Ga", "Ga", "Ga", "As", "As", "As", "As", "As", "Al", "Al", "Al", "Al", "Al", "As", "As", "As", "As", "As", "Ga", "Ga", "Ga", "Ga", "Ga", "As", "As", "As", "As", "As", "Al", "Al", "Al", "Al", "Al", "As", "As", "As", "As", "As", "Ga", "Ga", "Ga", "Ti", "Ga", "Ga", "Ti", "Ti", "Ti", "Ga", "Ti", "Ti", "Ti", "Ti", "As", "As", "As", "As", "As", "Ti", "Ti", "Ti", "Ti", "Ti", "Ti", "Ti", "Ti", "Ti", "Ti", "Ti", "Ti", "Ti", "Ti", "Ti", "Ti", "Ti", "Ti", "Ti", "Ti", "Ti", "Ti", "Ti", "Ti", "Ti", "Ti", "Ti", "Ti", "Ti", "Ti"], "cartesian_positions_angstrom": [[-7.254, 11.227, -15.631], [2.33, 4.942, -15.559], [-2.38, 8.274, -15.34], [-0.183, 6.309, -15.401], [-8.58, 6.196, -15.118], [-9.063, 9.057, -15.405], [0.582, 2.767, -15.441], [-1.957, 4.054, -15.329], [-6.334, 8.032, -15.146], [-4.187, 6.026, -15.097], [0.703, 0.878, -13.703], [2.642, 2.936, -13.403], [-2.157, 6.113, -13.249], [-4.344, 8.127, -13.183], [0.14, 4.528, -13.28], [-6.329, 6.108, -13.119], [-4.069, 4.01, -13.196], [-6.586, 10.129, -13.016], [-1.588, 2.248, -13.075], [-8.627, 8.202, -12.861], [-2.173, 8.087, -11.465], [-1.985, 4.185, -11.429], [-6.312, 8.054, -11.32], [1.881, 4.292, -11.316], [0.704, 1.934, -11.316], [-8.504, 10.223, -10.908], [-10.206, 7.721, -10.92], [-6.03, 6.014, -9.929], [-2.018, 6.144, -9.934], [-2.021, 2.245, -9.83], [-5.937, 9.812, -9.53], [0.114, 2.06, -8.686], [-4.015, 6.032, -8.543], [-0.041, 6.09, -8.524], [-8.091, 10.002, -8.462], [-7.887, 5.948, -8.375], [-0.025, 0.074, -7.194], [0.027, 4.003, -7.167], [-4.0, 4.04, -7.075], [-8.086, 8.005, -7.042], [-3.987, 7.962, -7.011], [-10.098, 8.027, -5.672], [-1.974, 8.02, -5.636], [-6.035, 8.028, -5.66], [2.012, 4.03, -5.705], [-1.973, 4.019, -5.695], [-6.022, 10.037, -4.256], [-2.007, 6.022, -4.256], [-6.022, 6.022, -4.256], [-10.037, 10.037, -4.256], [-2.007, 2.007, -4.256], [-8.029, 6.022, -2.844], [0.0, 6.022, -2.844], [-4.015, 6.022, -2.844], [-8.029, 10.037, -2.844], [0.0, 2.007, -2.844], [-8.029, 8.029, -1.422], [-4.015, 4.015, -1.422], [-4.015, 8.029, -1.422], [0.0, 0.0, -1.422], [0.0, 4.015, -1.422], [-10.037, 8.029, 0.0], [-2.007, 8.029, 0.0], [-6.022, 8.029, 0.0], [2.007, 4.015, 0.0], [-2.007, 4.015, 0.0], [-6.022, 10.037, 1.411], [-2.007, 6.022, 1.411], [-6.022, 6.022, 1.411], [-10.037, 10.037, 1.411], [-2.007, 2.007, 1.411], [-8.029, 6.022, 2.822], [0.0, 6.022, 2.822], [-4.015, 6.022, 2.822], [-8.029, 10.037, 2.822], [0.0, 2.007, 2.822], [-8.029, 8.029, 4.245], [-4.015, 4.015, 4.245], [-4.015, 8.029, 4.245], [0.0, 0.0, 4.245], [0.0, 4.015, 4.245], [-10.041, 8.013, 5.687], [-1.998, 8.008, 5.689], [-5.995, 8.121, 5.662], [2.011, 3.978, 5.634], [-2.05, 4.02, 5.724], [-2.097, 1.932, 7.03], [-5.955, 6.082, 6.95], [-10.045, 10.031, 7.067], [-5.984, 10.083, 7.181], [-2.104, 6.037, 7.17], [-0.069, 2.062, 8.364], [-0.042, 5.522, 8.546], [-8.056, 9.642, 8.535], [-7.829, 6.216, 8.474], [-4.159, 6.068, 8.636], [-3.542, 8.178, 9.811], [-11.415, 8.651, 10.196], [2.549, 2.902, 10.19], [-8.732, 7.823, 10.248], [-2.08, 5.745, 10.23], [-2.674, 2.439, 10.354], [-0.01, 3.581, 10.41], [-6.026, 6.488, 10.755], [-7.029, 10.12, 11.045], [-4.511, 9.475, 11.839], [2.376, 4.826, 12.195], [-2.298, 7.775, 12.116], [-2.167, 4.178, 12.371], [-9.895, 9.31, 12.352], [-7.412, 7.903, 12.486], [-4.375, 5.822, 12.592], [-0.174, 6.236, 12.778], [0.088, 2.854, 12.963], [-7.884, 11.25, 13.101], [-6.785, 5.767, 13.977], [-9.443, 7.06, 14.063], [-2.09, 2.492, 14.493], [-4.455, 4.12, 14.565], [0.302, 1.012, 14.842], [-4.99, 7.999, 14.104], [-2.511, 6.204, 14.524], [-7.62, 9.263, 14.677], [2.151, 3.126, 14.807], [-0.146, 4.633, 14.858], [-7.987, 11.222, 16.816], [1.93, 5.138, 16.853], [-0.735, 6.574, 16.722], [-2.973, 8.298, 16.363], [-5.47, 9.693, 16.401], [-9.562, 8.804, 16.714], [0.328, 2.749, 17.029], [-2.249, 4.172, 16.755], [-4.529, 5.893, 16.716], [-7.001, 7.231, 16.557], [2.3, 2.995, 18.963], [-0.037, 4.904, 18.98], [-2.604, 6.265, 18.779], [-5.037, 7.884, 18.706], [-7.424, 9.313, 18.62], [-11.455, 8.694, 19.055], [-1.655, 2.544, 19.227], [-4.152, 3.831, 18.944], [-6.566, 5.417, 18.895], [-8.987, 6.947, 18.84]]}, "structure_relaxed_in_r2scan": {"lattice_angstrom": [[4.015, 4.015, 0.0], [-12.044, 8.029, 0.0], [2.248, -5.582, 36.359]], "species": ["Ti", "Ti", "Ti", "Ti", "Ti", "Ti", "Ti", "Ti", "Ti", "Ti", "As", "Ti", "Ti", "Ti", "Ti", "Ti", "Ti", "Ti", "Ti", "Ti", "As", "As", "As", "As", "Ti", "Al", "As", "Al", "Al", "Al", "Al", "As", "As", "As", "As", "As", "Ga", "Ga", "Ga", "Ga", "Ga", "As", "As", "As", "As", "As", "Al", "Al", "Al", "Al", "Al", "As", "As", "As", "As", "As", "Ga", "Ga", "Ga", "Ga", "Ga", "As", "As", "As", "As", "As", "Al", "Al", "Al", "Al", "Al", "As", "As", "As", "As", "As", "Ga", "Ga", "Ga", "Ga", "Ga", "As", "As", "As", "As", "As", "Al", "Al", "Al", "Al", "Al", "As", "As", "As", "As", "As", "Ga", "Ga", "Ga", "Ti", "Ga", "Ga", "Ti", "Ti", "Ti", "Ga", "Ti", "Ti", "Ti", "Ti", "As", "As", "As", "As", "As", "Ti", "Ti", "Ti", "Ti", "Ti", "Ti", "Ti", "Ti", "Ti", "Ti", "Ti", "Ti", "Ti", "Ti", "Ti", "Ti", "Ti", "Ti", "Ti", "Ti", "Ti", "Ti", "Ti", "Ti", "Ti", "Ti", "Ti", "Ti", "Ti", "Ti"], "cartesian_positions_angstrom": [[-6.636, 11.694, -15.382], [2.931, 5.132, -15.594], [-2.042, 8.272, -15.282], [0.151, 6.21, -15.204], [-8.224, 6.325, -15.189], [-8.551, 9.694, -15.329], [0.884, 3.286, -15.768], [-1.9, 4.135, -15.301], [-5.903, 8.068, -15.246], [-3.902, 6.079, -15.21], [1.046, 1.696, -13.776], [3.601, 3.562, -13.179], [-1.897, 6.051, -13.231], [-4.039, 8.119, -13.256], [0.333, 4.257, -13.206], [-6.1, 6.22, -13.218], [-3.934, 4.111, -13.184], [-6.425, 9.77, -13.21], [-1.678, 2.29, -13.115], [-8.902, 8.179, -13.08], [-2.026, 8.1, -11.454], [-1.739, 4.151, -11.339], [-6.26, 8.003, -11.307], [2.0, 4.325, -11.274], [0.628, 2.056, -11.242], [-8.643, 10.036, -10.853], [-10.502, 7.643, -11.174], [-5.977, 5.987, -9.929], [-1.986, 6.153, -9.942], [-2.037, 2.235, -9.753], [-5.919, 9.85, -9.672], [0.129, 2.053, -8.621], [-3.984, 6.037, -8.526], [-0.051, 6.098, -8.46], [-8.01, 9.962, -8.462], [-7.898, 5.978, -8.433], [-0.014, 0.048, -7.19], [0.016, 4.004, -7.132], [-4.006, 4.06, -7.048], [-8.063, 7.99, -7.039], [-3.999, 7.994, -7.047], [-10.083, 8.024, -5.673], [-1.997, 8.033, -5.64], [-6.023, 8.028, -5.658], [2.02, 4.024, -5.697], [-1.984, 4.021, -5.67], [-6.022, 10.037, -4.256], [-2.007, 6.022, -4.256], [-6.022, 6.022, -4.256], [-10.037, 10.037, -4.256], [-2.007, 2.007, -4.256], [-8.029, 6.022, -2.844], [0.0, 6.022, -2.844], [-4.015, 6.022, -2.844], [-8.029, 10.037, -2.844], [0.0, 2.007, -2.844], [-8.029, 8.029, -1.422], [-4.015, 4.015, -1.422], [-4.015, 8.029, -1.422], [0.0, 0.0, -1.422], [0.0, 4.015, -1.422], [-10.037, 8.029, 0.0], [-2.007, 8.029, 0.0], [-6.022, 8.029, 0.0], [2.007, 4.015, 0.0], [-2.007, 4.015, 0.0], [-6.022, 10.037, 1.411], [-2.007, 6.022, 1.411], [-6.022, 6.022, 1.411], [-10.037, 10.037, 1.411], [-2.007, 2.007, 1.411], [-8.029, 6.022, 2.822], [0.0, 6.022, 2.822], [-4.015, 6.022, 2.822], [-8.029, 10.037, 2.822], [0.0, 2.007, 2.822], [-8.029, 8.029, 4.245], [-4.015, 4.015, 4.245], [-4.015, 8.029, 4.245], [0.0, 0.0, 4.245], [0.0, 4.015, 4.245], [-10.04, 8.021, 5.684], [-2.002, 8.011, 5.679], [-5.994, 8.123, 5.646], [2.011, 3.984, 5.62], [-2.045, 4.017, 5.705], [-2.095, 1.93, 7.036], [-5.96, 6.09, 6.949], [-10.055, 10.047, 7.075], [-6.012, 10.077, 7.182], [-2.111, 6.032, 7.153], [-0.072, 2.097, 8.336], [-0.046, 5.637, 8.553], [-8.066, 9.657, 8.521], [-7.842, 6.145, 8.45], [-4.164, 5.976, 8.637], [-3.416, 8.071, 9.744], [-11.365, 8.722, 10.149], [2.584, 3.049, 10.106], [-8.73, 7.777, 10.205], [-2.047, 5.736, 10.262], [-2.699, 2.577, 10.34], [0.06, 3.648, 10.379], [-6.084, 6.263, 10.692], [-7.043, 10.232, 11.003], [-4.484, 9.491, 11.821], [2.403, 4.884, 12.156], [-2.23, 7.834, 12.093], [-2.086, 4.187, 12.345], [-9.85, 9.38, 12.293], [-7.3, 7.9, 12.36], [-4.289, 5.856, 12.546], [-0.066, 6.272, 12.738], [0.137, 2.87, 12.882], [-7.996, 11.187, 13.064], [-6.744, 5.827, 13.933], [-9.494, 7.118, 13.805], [-2.029, 2.594, 14.5], [-4.364, 4.174, 14.56], [0.253, 0.993, 14.76], [-4.858, 7.983, 14.116], [-2.403, 6.224, 14.511], [-7.564, 9.193, 14.591], [2.137, 3.038, 14.806], [-0.046, 4.662, 14.825], [-7.962, 11.125, 16.659], [2.008, 5.058, 16.87], [-0.595, 6.62, 16.733], [-2.815, 8.3, 16.285], [-5.178, 9.848, 16.221], [-9.571, 8.79, 16.59], [0.343, 2.72, 16.938], [-2.136, 4.251, 16.82], [-4.37, 5.953, 16.666], [-6.771, 7.424, 16.469], [2.325, 2.8, 18.8], [-0.031, 4.844, 18.927], [-2.465, 6.442, 18.753], [-4.876, 7.991, 18.534], [-7.041, 9.584, 18.469], [-11.586, 8.601, 18.959], [-1.737, 2.591, 19.165], [-4.082, 4.115, 18.988], [-6.445, 5.657, 18.735], [-8.75, 7.412, 18.638]]}}, {"contact_face": "(10-10)", "contact_strains_percent": [2.0, -3.3], "area_angstrom2": 80.6, "formula": "Al20As47Ga20Ti64", "electron_barrier_eV": 0.62, "hole_barrier_eV": 1.12, "interface_energy_J_per_m2": -0.51, "rough_electron_barriers_at_the_semiconductors_upper_and_lower_faces_from_the_field_in_its_middle_eV": [0.56, 0.69], "k_mesh": [4, 4, 1], "largest_force_eV_per_angstrom": 0.119, "relaxation_settled": true, "thickest_mixed_layer_angstrom": 2.3, "contact_atoms": 64, "contact_atoms_over_3.6_angstrom_from_the_semiconductors": 32, "structure_from_the_learned_potential": {"lattice_angstrom": [[4.015, 8.029, 0.0], [-8.029, 4.015, 0.0], [-0.849, 2.039, 37.466]], "species": ["Ti", "Ti", "Ti", "Ti", "Ti", "Ti", "Ti", "Ti", "Ti", "Ti", "Ti", "Ti", "As", "As", "As", "Ti", "As", "Ti", "Ti", "As", "As", "As", "Ti", "Ti", "Al", "Al", "Al", "Al", "Al", "As", "As", "As", "As", "As", "Ga", "Ga", "Ga", "Ga", "Ga", "As", "As", "As", "As", "As", "Al", "Al", "Al", "Al", "Al", "As", "As", "As", "As", "As", "Ga", "Ga", "Ga", "Ga", "Ga", "As", "As", "As", "As", "As", "Al", "Al", "Al", "Al", "Al", "As", "As", "As", "As", "As", "Ga", "Ga", "Ga", "Ga", "Ga", "As", "As", "As", "As", "As", "Al", "Al", "Al", "Al", "Al", "As", "As", "As", "As", "As", "Ga", "Ga", "Ga", "Ga", "Ti", "Ga", "Ti", "As", "As", "Ti", "As", "Ti", "As", "Ti", "Ti", "Ti", "As", "Ti", "Ti", "Ti", "Ti", "Ti", "Ti", "Ti", "Ti", "Ti", "Ti", "Ti", "Ti", "Ti", "Ti", "Ti", "Ti", "Ti", "Ti", "Ti", "Ti", "Ti", "Ti", "Ti", "Ti", "Ti", "Ti", "Ti", "Ti", "Ti", "Ti", "Ti", "Ti", "Ti", "Ti", "Ti", "Ti", "Ti", "Ti", "Ti", "Ti"], "cartesian_positions_angstrom": [[-2.143, 8.331, -15.263], [-3.779, 5.265, -15.177], [-4.72, 2.756, -15.084], [-1.076, 0.626, -15.101], [0.662, 3.446, -14.985], [1.938, 6.056, -14.378], [-1.152, 5.862, -14.331], [0.394, 8.433, -13.999], [-4.613, 7.639, -13.983], [-3.24, 10.445, -13.689], [-2.438, 3.33, -13.392], [-5.782, 4.895, -13.204], [-0.206, 1.946, -13.165], [-3.378, 5.766, -12.614], [-0.699, 10.329, -12.527], [-2.099, 8.072, -12.385], [0.276, 6.581, -12.308], [0.828, 4.042, -12.212], [2.717, 7.91, -12.151], [-4.794, 9.24, -12.016], [-6.838, 3.907, -11.05], [-1.429, 4.017, -10.958], [0.111, 8.591, -10.796], [-3.918, 3.972, -10.616], [-6.228, 6.282, -10.249], [-1.967, 6.396, -10.098], [-2.293, 9.728, -10.052], [-1.655, 1.748, -9.988], [2.05, 6.418, -9.929], [-4.091, 6.052, -8.77], [-4.023, 2.009, -8.645], [-0.001, 6.127, -8.56], [0.138, 1.982, -8.406], [-4.085, 9.989, -8.412], [-4.012, 4.1, -7.198], [-0.01, 4.039, -7.109], [-4.073, 7.989, -7.081], [-3.95, 12.02, -7.031], [0.018, 8.031, -7.045], [-5.954, 4.005, -5.672], [1.977, 4.005, -5.658], [2.036, 8.044, -5.655], [-2.028, 4.031, -5.723], [-2.033, 8.022, -5.689], [-2.007, 10.037, -4.256], [-6.022, 6.022, -4.256], [2.007, 6.022, -4.256], [-2.007, 2.007, -4.256], [-2.007, 6.022, -4.256], [0.0, 10.037, -2.844], [-4.015, 6.022, -2.844], [-4.015, 10.037, -2.844], [0.0, 2.007, -2.844], [0.0, 6.022, -2.844], [-4.015, 4.015, -1.422], [-4.015, 8.029, -1.422], [0.0, 0.0, -1.422], [0.0, 4.015, -1.422], [0.0, 8.029, -1.422], [-6.022, 4.015, 0.0], [2.007, 4.015, 0.0], [2.007, 8.029, 0.0], [-2.007, 4.015, 0.0], [-2.007, 8.029, 0.0], [-2.007, 10.037, 1.411], [-6.022, 6.022, 1.411], [2.007, 6.022, 1.411], [-2.007, 2.007, 1.411], [-2.007, 6.022, 1.411], [0.0, 10.037, 2.822], [-4.015, 6.022, 2.822], [-4.015, 10.037, 2.822], [0.0, 2.007, 2.822], [0.0, 6.022, 2.822], [-4.015, 4.015, 4.245], [-4.015, 8.029, 4.245], [0.0, 0.0, 4.245], [0.0, 4.015, 4.245], [0.0, 8.029, 4.245], [-6.008, 3.98, 5.654], [2.017, 4.046, 5.659], [1.987, 8.034, 5.727], [-2.007, 3.979, 5.69], [-2.01, 8.042, 5.693], [-6.035, 6.017, 6.96], [-2.069, 6.007, 7.036], [-1.908, 10.046, 7.118], [1.98, 6.012, 7.13], [-2.081, 2.003, 7.169], [-4.093, 5.88, 8.412], [0.057, 1.89, 8.445], [-0.119, 6.134, 8.492], [-3.933, 10.202, 8.505], [-4.024, 2.155, 8.797], [-3.978, 8.005, 9.531], [1.11, 8.092, 9.596], [-0.059, 3.953, 9.577], [-4.428, 4.387, 10.357], [-2.123, 10.012, 10.549], [-7.185, 4.934, 10.599], [3.044, 6.87, 10.834], [1.989, 4.517, 10.935], [-2.144, 7.355, 11.121], [-0.136, 5.909, 11.47], [-1.217, 3.494, 11.825], [-4.177, 7.889, 12.474], [1.043, 8.025, 12.467], [-5.673, 4.283, 12.564], [-3.44, 2.572, 12.438], [-2.928, 5.414, 12.853], [-3.417, 10.363, 12.794], [-0.555, 0.88, 12.893], [1.161, 3.056, 12.901], [-1.409, 8.791, 13.139], [2.154, 5.848, 13.301], [-1.15, 3.88, 14.439], [-0.066, 6.644, 14.648], [-5.089, 6.068, 14.718], [-2.454, 1.126, 14.858], [-3.618, 8.67, 15.0], [-6.768, 3.336, 15.036], [1.493, 4.296, 15.505], [-2.553, 6.115, 15.648], [0.246, 1.784, 15.559], [-3.845, 3.657, 15.049], [2.612, 6.787, 15.899], [-1.002, 9.126, 15.852], [-4.636, 7.414, 17.353], [-0.291, 5.392, 17.316], [-5.595, 4.654, 17.261], [-1.947, 2.811, 17.116], [-3.148, 10.068, 17.425], [0.862, 8.005, 17.59], [0.74, 2.853, 18.257], [-2.994, 5.13, 18.291], [-0.429, 0.432, 17.909], [-4.539, 2.218, 18.324], [2.331, 5.813, 18.461], [-1.894, 7.624, 18.055], [-5.116, 6.121, 19.773], [-1.071, 4.028, 20.013], [-6.677, 3.497, 19.774], [-2.19, 1.498, 19.808], [-3.516, 8.657, 20.118], [-0.009, 6.684, 19.948], [0.35, 1.787, 21.147], [-3.86, 3.676, 20.602], [2.702, 7.126, 20.938], [-0.727, 9.131, 20.987], [1.586, 4.409, 20.658], [-2.572, 6.107, 21.095]]}, "structure_relaxed_in_r2scan": {"lattice_angstrom": [[4.015, 8.029, 0.0], [-8.029, 4.015, 0.0], [-0.799, 2.002, 37.405]], "species": ["Ti", "Ti", "Ti", "Ti", "Ti", "Ti", "Ti", "Ti", "Ti", "Ti", "Ti", "Ti", "As", "As", "As", "Ti", "As", "Ti", "Ti", "As", "As", "As", "Ti", "Ti", "Al", "Al", "Al", "Al", "Al", "As", "As", "As", "As", "As", "Ga", "Ga", "Ga", "Ga", "Ga", "As", "As", "As", "As", "As", "Al", "Al", "Al", "Al", "Al", "As", "As", "As", "As", "As", "Ga", "Ga", "Ga", "Ga", "Ga", "As", "As", "As", "As", "As", "Al", "Al", "Al", "Al", "Al", "As", "As", "As", "As", "As", "Ga", "Ga", "Ga", "Ga", "Ga", "As", "As", "As", "As", "As", "Al", "Al", "Al", "Al", "Al", "As", "As", "As", "As", "As", "Ga", "Ga", "Ga", "Ga", "Ti", "Ga", "Ti", "As", "As", "Ti", "As", "Ti", "As", "Ti", "Ti", "Ti", "As", "Ti", "Ti", "Ti", "Ti", "Ti", "Ti", "Ti", "Ti", "Ti", "Ti", "Ti", "Ti", "Ti", "Ti", "Ti", "Ti", "Ti", "Ti", "Ti", "Ti", "Ti", "Ti", "Ti", "Ti", "Ti", "Ti", "Ti", "Ti", "Ti", "Ti", "Ti", "Ti", "Ti", "Ti", "Ti", "Ti", "Ti", "Ti", "Ti", "Ti"], "cartesian_positions_angstrom": [[-2.186, 8.247, -15.178], [-3.749, 5.22, -15.146], [-4.734, 2.731, -15.069], [-1.003, 0.704, -15.035], [0.581, 3.392, -14.915], [1.957, 6.064, -14.394], [-1.123, 5.831, -14.315], [0.466, 8.44, -13.986], [-4.668, 7.614, -13.984], [-3.189, 10.409, -13.665], [-2.471, 3.344, -13.398], [-5.71, 4.808, -13.24], [-0.211, 1.949, -13.009], [-3.374, 5.786, -12.583], [-0.701, 10.3, -12.52], [-2.139, 8.074, -12.35], [0.262, 6.58, -12.292], [0.825, 4.081, -12.176], [2.689, 7.885, -12.118], [-4.78, 9.22, -11.997], [-6.834, 3.921, -11.036], [-1.44, 4.024, -10.944], [0.15, 8.583, -10.788], [-3.927, 3.898, -10.662], [-6.22, 6.309, -10.238], [-1.956, 6.386, -10.09], [-2.24, 9.749, -10.012], [-1.676, 1.747, -9.971], [2.082, 6.421, -9.9], [-4.086, 6.07, -8.764], [-4.023, 1.988, -8.587], [0.012, 6.123, -8.541], [0.132, 1.982, -8.391], [-4.053, 9.987, -8.387], [-4.008, 4.108, -7.217], [-0.024, 4.041, -7.107], [-4.082, 7.974, -7.074], [-3.945, 12.023, -7.018], [0.009, 8.031, -7.025], [-5.943, 4.008, -5.665], [1.965, 4.008, -5.652], [2.035, 8.04, -5.646], [-2.038, 4.032, -5.711], [-2.042, 8.017, -5.671], [-2.007, 10.037, -4.256], [-6.022, 6.022, -4.256], [2.007, 6.022, -4.256], [-2.007, 2.007, -4.256], [-2.007, 6.022, -4.256], [0.0, 10.037, -2.844], [-4.015, 6.022, -2.844], [-4.015, 10.037, -2.844], [0.0, 2.007, -2.844], [0.0, 6.022, -2.844], [-4.015, 4.015, -1.422], [-4.015, 8.029, -1.422], [0.0, 0.0, -1.422], [0.0, 4.015, -1.422], [0.0, 8.029, -1.422], [-6.022, 4.015, 0.0], [2.007, 4.015, 0.0], [2.007, 8.029, 0.0], [-2.007, 4.015, 0.0], [-2.007, 8.029, 0.0], [-2.007, 10.037, 1.411], [-6.022, 6.022, 1.411], [2.007, 6.022, 1.411], [-2.007, 2.007, 1.411], [-2.007, 6.022, 1.411], [0.0, 10.037, 2.822], [-4.015, 6.022, 2.822], [-4.015, 10.037, 2.822], [0.0, 2.007, 2.822], [0.0, 6.022, 2.822], [-4.015, 4.015, 4.245], [-4.015, 8.029, 4.245], [0.0, 0.0, 4.245], [0.0, 4.015, 4.245], [0.0, 8.029, 4.245], [-6.012, 4.001, 5.66], [2.027, 4.019, 5.636], [2.001, 8.046, 5.698], [-2.018, 3.94, 5.662], [-2.023, 8.076, 5.675], [-6.021, 6.031, 7.025], [-2.088, 5.999, 6.962], [-1.924, 10.065, 7.146], [2.038, 6.002, 7.06], [-2.052, 1.99, 7.191], [-4.042, 5.951, 8.444], [0.06, 1.954, 8.5], [-0.092, 6.087, 8.286], [-3.957, 10.288, 8.533], [-4.011, 2.14, 8.742], [-3.904, 8.066, 9.601], [0.838, 7.966, 9.654], [-0.074, 4.066, 9.613], [-4.381, 4.446, 10.41], [-2.011, 9.981, 10.516], [-7.161, 4.938, 10.615], [2.92, 6.917, 10.861], [1.974, 4.525, 10.979], [-1.934, 7.392, 11.115], [-0.067, 5.872, 11.81], [-1.132, 3.482, 11.902], [-4.07, 7.922, 12.362], [1.111, 8.082, 12.571], [-5.594, 4.363, 12.617], [-3.364, 2.624, 12.602], [-2.861, 5.518, 12.934], [-3.367, 10.419, 12.708], [-0.506, 0.974, 12.896], [1.298, 3.063, 13.007], [-1.335, 8.889, 13.182], [2.247, 5.835, 13.367], [-1.062, 3.921, 14.524], [0.096, 6.703, 14.702], [-4.985, 6.137, 14.82], [-2.345, 1.219, 14.936], [-3.612, 8.714, 14.921], [-6.636, 3.318, 14.95], [1.576, 4.399, 15.649], [-2.398, 6.264, 15.647], [0.351, 1.764, 15.59], [-3.746, 3.713, 15.177], [2.802, 6.896, 15.869], [-0.957, 9.102, 15.864], [-4.45, 7.414, 17.359], [-0.313, 5.383, 17.369], [-5.58, 4.624, 17.28], [-1.795, 2.808, 17.151], [-3.092, 10.1, 17.438], [0.942, 7.935, 17.542], [0.891, 2.921, 18.157], [-2.982, 5.097, 18.208], [-0.355, 0.495, 18.063], [-4.366, 2.264, 18.282], [2.335, 5.697, 18.431], [-1.753, 7.686, 18.197], [-5.112, 6.067, 19.76], [-1.02, 3.935, 19.886], [-6.534, 3.394, 19.804], [-2.233, 1.428, 19.918], [-3.557, 8.643, 20.09], [0.156, 6.668, 20.001], [0.389, 1.705, 21.139], [-3.753, 3.702, 20.633], [2.84, 7.064, 20.848], [-0.787, 9.126, 20.927], [1.632, 4.355, 20.744], [-2.485, 6.129, 20.958]]}}], "notes_on_the_results": {"notes": ["in cells 1, 2, 3 and 4 the two interfaces together are rich in the semiconductor's anions, as the search could choose among a face's endings and add atoms; a real contact with fewer to draw on could have another barrier", "in all of its cells the two crystals have mixed, so the interface isn't abrupt: the barrier there is that of the mixed layer found, and not of the contact's own crystal and face, and the interface energy includes the heat of that reaction, as far as this thin cell and short search let it go", "the search could add or remove atoms at the chemical potentials given, as if from a reservoir, and the interface energy includes what that gained; had the two crystals been their only source, with pure elements left over or the alloy's proportions shifted, the same cells would give −0.36 J/m², or less if those elements reacted in turn", "along (001) this ordered alloy is a stack of pure planes, and the search tried only three of each face's four endings, so which parent compound's layer meets the contact, and a surplus of up to a plane, may come from that limit or from only a slight preference"]}, "run_times": ["structure search with the learned potential PET-MAD, 8 runs (93 to 220 atoms): 554 to 1,187 s each on 16 vCPUs (AMD EPYC, Intel Xeon).", "r²SCAN relaxation in our DFT code, 4 runs (93 to 182 atoms): 135 to 1,284 s each on 16 vCPUs (AMD EPYC, Intel Xeon).", "r²SCAN single point in our DFT code (93 atoms): 402 s on 16 vCPUs (AMD EPYC).", "r²SCAN single point in our DFT code, 2 runs (151 to 182 atoms): 132 to 144 s each on 60 vCPUs (AMD EPYC).", "r²SCAN single point in our DFT code (145 atoms): 171 s on 16 vCPUs (AMD EPYC)."]}